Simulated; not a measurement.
{"formula": "Ba2PdAs2", "space_group": "C2/m", "property": "surface energy and work function", "of": {"face": "(1 0 0)", "termination": "Ba, with As at 1.69 Å beneath it as cut"}, "method": {"name": "r²SCAN+rVV10 on a slab", "program": "dft", "known_error": "In our r²SCAN tests, work functions were 0.2 eV too low on average and up to 0.7 (37 faces of 16 crystals), and five elements' mean surface energies within 21% of measurement; compounds' are untested."}, "notes": ["The surface stress is rough: in our test on one face of a metal, it went from 0.8 to 1.9 N/m with the mesh and the thickness.", "The cut isn't flat, but goes round some atoms.", "The cut breaks 19.9 Ba–As (3.38 to 3.46 Å) bonds per nm², for the two new faces together.", "The slab is bare and stoichiometric. A learned potential (PET-OMat) chose its cut and starting positions, from which r²SCAN+rVV10 relaxed it. A reconstruction may have been missed, and no other thickness was tried."], "structure": {"cell": {"a": 12.062, "b": 4.306, "c": 11.644, "beta": 109.15}, "sites": [["Ba", "4i", 0.0838, 0, 0.4012], ["Ba", "4i", 0.3031, 0, 0.8611], ["Pd", "4i", 0.4274, 0, 0.1818], ["As", "4i", 0.0395, 0, 0.9119], ["As", "4i", 0.3453, 0, 0.3532]], "relaxed_in": "r²SCAN+rVV10", "starting_structure": "a calculated one from the Alexandria database", "slab": {"atoms": 30, "thickness_A": 17.1, "surface_cell": {"a": 4.31, "b": 11.64, "gamma": 90.0}}}, "values": {"surface_energy_J_per_m2": 0.87, "work_function_eV": 1.59, "tensile_surface_stress_averaged_over_directions_N_per_m": 0.3, "outer_atoms_move_out_from_slab_middle_A": {"Ba": -0.4}}, "ground_state": {"method": "r²SCAN+rVV10", "program": "dft", "energy_above_hull_meV_per_atom": 32, "magnetic_order": "none"}, "notes_on_the_results": {"notes": ["Another cut of this face gives 0.95 J/m²."]}, "run_times": {"this_property": ["The learned potential PET-OMat, first guess at the structure, which DFT may not use (10 atoms): 6 s on 4 vCPUs (AMD EPYC).", "The learned potential PET-OMat, screening and relaxations of candidate slabs, 3 runs (at most 112 atoms): from 48 s (1 face) to 3.4 min (14 faces) on 16 vCPUs (AMD EPYC), summing to 5.3 min.", "r²SCAN+rVV10 relaxation in a fixed cell, 4 runs (cell with vacuum): from 19 s (10 atoms, 81 k-points, 5 steps) to 4.2 min (30 atoms, 36 k-points, 5 steps) on 16 vCPUs (Intel Xeon), summing to 9.3 min.", "r²SCAN+rVV10 single point, 7 runs: from 26 s (10 atoms, 169 k-points, cell with vacuum) to 2.4 min (30 atoms, 65 k-points, cell with vacuum) on 16 vCPUs (Intel Xeon), summing to 10 min.", "Together these used 6.7 vCPU-hours.", "These runs were for 4 cuts of its faces together."]}}